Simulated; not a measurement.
{"formula": "Mg4P6N12S", "space_group": "I-43m", "property": "point defect", "of": {"defect": "N on S's site"}, "method": {"name": "DD-RSH-CAM supercell at one k-point, with the atoms held where r²SCAN left them after a search in PBEsol, and corrected for its size", "program": "VASP 6.6.1, with our DFT code for the band gap and the permittivities, and pydefect 0.10.1 for the correction", "known_error": "This sort of defect wasn't checked systematically, but donors' levels deeper than 0.1 eV were 0.4 eV from measured ones on average, and anion vacancies' 0.2 eV."}, "notes": ["The remaining notes are on the crystal's structure and ground state.", "The gap in r²SCAN is typically 20 to 30% too narrow, by our tests."], "caution": "Some of these results are doubtful; see the notes after them.", "structure": {"cell": {"a": 8.285}, "sites": [["Mg", "8c", 0.1713, 0.1713, 0.1713], ["P", "12d", 0.25, 0.5, 0], ["N", "24g", 0.1428, 0.1428, 0.4173], ["S", "2a", 0, 0, 0]], "relaxed_in": "r²SCAN", "starting_structure": "a measured one from the Crystallography Open Database"}, "values": {"stable_charges": null, "transition_levels": null}, "ground_state": {"method": "r²SCAN", "program": "our DFT code", "energy_above_hull_meV_per_atom": 0, "magnetic_order": "none"}, "notes_on_the_results": {"notes": ["Charges from +3 to −1 were calculated, in a supercell of 92 atoms whose images lie 11.7 Å apart. There, at one mean-value k-point, away from Γ, VASP relaxed 18 defect structures with PBEsol, and then, with r²SCAN, the best at each charge that the defect held. A relaxation stops, often at its first step in the second functional, once it is predicted to gain under 4 meV more in the first or 8 meV in the second, and that gain is counted. One that runs out of steps may have up to 50 meV left. The size correction (after Kumagai and Oba) uses a static permittivity of 7.4.", "VASP then ran DD-RSH-CAM on five of the defect's structures and on the perfect cell, with the atoms held. Those are the states that were stable in r²SCAN or might become so, and the hybrid hasn't tested any other charge. The valence-band top is the perfect cell's highest level, moved by r²SCAN's step from its k-point to the true top, and the gap of 7.6 eV is DD-RSH-CAM's by our DFT code. DD-RSH-CAM's share of exact exchange falls from 100% at short range to 27% at long range, which is the inverse of the crystal's electronic permittivity, and is half way between at 0.4 Å.", "Its levels in DD-RSH-CAM aren't settled, since not every run finished soundly.", "Counting from the valence-band top, the study from r²SCAN's energies, in HSE06's gap of 6.4 eV, has (0/−1) at 1.78 eV. That puts (0/−1) 4.57 eV below HSE06's conduction-band bottom.", "These further numbers aren't settled. By DD-RSH-CAM's own states, at +3, +2, 0 and −1, (+3/0) lies 0.31 eV above the valence-band top, and (0/−1) lies 2.99 eV above the valence-band top."]}, "run_times": {"this_property": ["Our DFT code, r²SCAN DFPT permittivity and Born charges with their ground state (23 atoms, 32 k-points, further k-points of its own for the field's response): 8 s on 16 vCPUs (AMD EPYC).", "Our DFT code, RPA@r²SCAN dielectric matrix at one q-point with its ground state (23 atoms, 2 k-points, 1,186 empty bands, 150 eV screening cutoff): 33 s on 16 vCPUs (AMD EPYC).", "Our DFT code, DD-RSH-CAM single point (23 atoms, 3×3×3 k-mesh): 33 s on 16 vCPUs (AMD EPYC).", "Our DFT code, DD-RSH-CAM's screened stand-in single point with band energies (23 atoms, 3×3×3 k-mesh, bands at 2 k-points): 46 s on 16 vCPUs (AMD EPYC).", "Our DFT code, r²SCAN single point (23 atoms, 32 k-points): 11 s on 4 vCPUs (AMD EPYC).", "Our DFT code, HSE06 single point with band energies (23 atoms, 3×3×3 k-mesh, bands at 2 k-points): 33 s on 16 vCPUs (AMD EPYC).", "Our DFT code, r²SCAN single point with band energies (23 atoms, 4×4×4 k-mesh, bands at 4 k-points): 13 s on 4 vCPUs (AMD EPYC).", "Our DFT code, r²SCAN DFPT Γ-point phonons, permittivity and Born charges with their ground state (23 atoms, 32 k-points, further k-points of its own for the field's response): 92 s on 16 vCPUs (Intel Xeon).", "pydefect, finite-size charge corrections, 23 runs: 2 to 3 s each on 4 vCPUs, summing to 54 s.", "Its runs, timed or not, include those on the perfect crystal, and the semilocal search for the defect's structures."]}}